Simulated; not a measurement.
{"series": "Permittivity and gap: perovskite BaTiO₃ with 4 Sr for Ba and 4 M for Ti in 8 formula units, with its cations in a quasi-random order, stress-free", "what_changes": "M", "about": "These values are gathered from the members' own records, and the series may have further members that aren't given here. A pair of members is compared in the methods that have both. The methods disagree on it if two put it in opposite orders, each by more than any stated margin, and it's otherwise too close to tell if one is within that margin. Signs are counted likewise. A percentage is null where the mean size is within the margin. Agreement between methods doesn't show that they're right.", "quantities": [{"quantity": "1000 over the mean static permittivity", "methods_and_checks": ["DFT in VASP at 0 K, in small ordered cells, from structures that the learned potential PET-MAD proposed. Each functional has its own relaxations. A ferroelectric cell's permittivity is that of one frozen domain. So a dopant or strain that makes it more polar can lower it here, and yet raise it at room temperature, by bringing the Curie point nearer. No such permittivity has a check against measurements. Of the checks against measurements that bear on such cells, r²SCAN+rVV10 passed 2 and missed 3, as the members' records say. It missed the check of changes with doping and alloying. A doped cell is one arrangement in one shape of cell, either of which can decide the sign of a change."], "members": [{"member": "Hf", "note": "As the cell repeats, its added Sr and Hf atoms form an endless network of sites under 4 Å apart. By formal charges, its ions' shifts give a polarisation in µC/cm² of 8.6 in r²SCAN+rVV10, 8.8 in PBEsol and 7.5 in the LDA. Its own record lists a doubt.", "r²SCAN+rVV10": 19.1, "PBEsol": 16.1, "LDA": 17.6}, {"member": "Zr", "note": "As the cell repeats, its added Sr and Zr atoms form an endless network of sites under 4 Å apart. By formal charges, its ions' shifts give a polarisation in µC/cm² of 13 in r²SCAN+rVV10, 14.4 in PBEsol and 12.4 in the LDA. Its own record lists a doubt.", "r²SCAN+rVV10": 16.4, "PBEsol": 14.4, "LDA": 15.9}], "agreement": {"margin": 0.4, "all methods": {"on_each_member's_sign": {"agree": 2, "disagree": 0}, "on_each_pair's_order": {"agree": 1, "disagree": 0}}, "PBEsol against r²SCAN+rVV10": {"on_each_member's_sign": {"agree": 2, "disagree": 0}, "on_each_pair's_order": {"agree": 1, "disagree": 0}, "mean_difference": -2.5, "mean_absolute_difference_as_percent_of_the_mean_size": 14.1, "mean_absolute_difference_in_changes_between_members_as_percent_of_their_mean_size": 37.0}, "LDA against r²SCAN+rVV10": {"on_each_member's_sign": {"agree": 2, "disagree": 0}, "on_each_pair's_order": {"agree": 1, "disagree": 0}, "mean_difference": -1.0, "mean_absolute_difference_as_percent_of_the_mean_size": 5.6, "mean_absolute_difference_in_changes_between_members_as_percent_of_their_mean_size": 37.0}}}, {"quantity": "the permittivity between fields of ±1 MV/cm along the most polarisable axis", "methods_and_checks": ["DFT in VASP at 0 K, in small ordered cells, from structures that the learned potential PET-MAD proposed. Each functional has its own relaxations. Of the checks against measurements that bear on such cells, r²SCAN+rVV10 passed none and missed 1, as the members' records say. A doped cell is one arrangement in one shape of cell, either of which can decide the sign of a change."], "members": [{"member": "Hf", "note": "As the cell repeats, its added Sr and Hf atoms form an endless network of sites under 4 Å apart. Its own record lists a doubt.", "r²SCAN+rVV10": 55.3, "PBEsol": 66.2, "LDA": 60.7}, {"member": "Zr", "note": "As the cell repeats, its added Sr and Zr atoms form an endless network of sites under 4 Å apart. The field switches it in the LDA. Its own record lists a doubt.", "r²SCAN+rVV10": 63.4, "PBEsol": 74.4, "LDA": 136.0}], "agreement": {"margin": 1.9, "all methods": {"on_each_member's_sign": {"agree": 2, "disagree": 0}, "on_each_pair's_order": {"agree": 1, "disagree": 0}}, "PBEsol against r²SCAN+rVV10": {"on_each_member's_sign": {"agree": 2, "disagree": 0}, "on_each_pair's_order": {"agree": 1, "disagree": 0}, "mean_difference": 11.0, "mean_absolute_difference_as_percent_of_the_mean_size": 18.4, "mean_absolute_difference_in_changes_between_members_as_percent_of_their_mean_size": 1.2}, "LDA against r²SCAN+rVV10": {"on_each_member's_sign": {"agree": 2, "disagree": 0}, "on_each_pair's_order": {"agree": 1, "disagree": 0}, "mean_difference": 39.0, "mean_absolute_difference_as_percent_of_the_mean_size": 65.7, "mean_absolute_difference_in_changes_between_members_as_percent_of_their_mean_size": 829.6}}}, {"quantity": "the gap, in eV", "methods_and_checks": ["DFT in VASP at 0 K, in small ordered cells, from structures that the learned potential PET-MAD proposed. Each functional has its own relaxations, but for the hybrids and any G₀W₀, which are on the r²SCAN+rVV10 structures. Of the checks against measurements that bear on such cells, HSE06 passed 1 and missed none, as the members' records say. A doped cell is one arrangement in one shape of cell, either of which can decide the sign of a change."], "members": [{"member": "Hf", "note": "As the cell repeats, its added Sr and Hf atoms form an endless network of sites under 4 Å apart. Its own record lists a doubt.", "r²SCAN+rVV10": 3.04, "PBEsol": 2.67, "LDA": 2.6, "HSE06": 4.19, "dielectric-dependent hybrid": 4.41}, {"member": "Zr", "note": "As the cell repeats, its added Sr and Zr atoms form an endless network of sites under 4 Å apart. Its own record lists a doubt.", "r²SCAN+rVV10": 3.04, "PBEsol": 2.65, "LDA": 2.59, "HSE06": 4.18, "dielectric-dependent hybrid": 4.38}], "agreement": {"margin": 0.02, "all methods": {"on_each_member's_sign": {"agree": 2, "disagree": 0}, "on_each_pair's_order": {"agree": 0, "disagree": 0, "too_close_to_tell": 1}}, "PBEsol against r²SCAN+rVV10": {"on_each_member's_sign": {"agree": 2, "disagree": 0}, "on_each_pair's_order": {"agree": 0, "disagree": 0, "too_close_to_tell": 1}, "mean_difference": -0.38, "mean_absolute_difference_as_percent_of_the_mean_size": 12.5, "mean_absolute_difference_in_changes_between_members_as_percent_of_their_mean_size": null}, "LDA against r²SCAN+rVV10": {"on_each_member's_sign": {"agree": 2, "disagree": 0}, "on_each_pair's_order": {"agree": 0, "disagree": 0, "too_close_to_tell": 1}, "mean_difference": -0.445, "mean_absolute_difference_as_percent_of_the_mean_size": 14.6, "mean_absolute_difference_in_changes_between_members_as_percent_of_their_mean_size": null}, "HSE06 against r²SCAN+rVV10": {"on_each_member's_sign": {"agree": 2, "disagree": 0}, "on_each_pair's_order": {"agree": 0, "disagree": 0, "too_close_to_tell": 1}, "mean_difference": 1.15, "mean_absolute_difference_as_percent_of_the_mean_size": 37.7, "mean_absolute_difference_in_changes_between_members_as_percent_of_their_mean_size": null}, "dielectric-dependent hybrid against r²SCAN+rVV10": {"on_each_member's_sign": {"agree": 2, "disagree": 0}, "on_each_pair's_order": {"agree": 0, "disagree": 0, "too_close_to_tell": 1}, "mean_difference": 1.35, "mean_absolute_difference_as_percent_of_the_mean_size": 44.6, "mean_absolute_difference_in_changes_between_members_as_percent_of_their_mean_size": null}}}]}